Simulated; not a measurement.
{"formula": "Cs2LiRhBr6", "space_group": "P-3m1", "property": "orbital make-up of the electronic states", "method": {"name": "r²SCAN+rVV10, with Löwdin's projections of the states", "program": "our DFT code", "known_error": "In our tests on 61 crystals, our DFT code and VASP agreed within 0.05 eV on a centre and 1 point on a share nine times in ten, but another choice of orbitals often changes a share by 10 to 60% of itself, and typically moves a centre by 0.1 eV, or by 0.3 for an early metal's d and 0.7 for a metal's p."}, "notes": ["Our DFT code projects the states on free atoms' orbitals, made orthogonal by Löwdin's method, and our own script averages over energy, so counts and shares are approximate.", "A shell's centre is the mean energy of the middle 80% of its filled states, over all its element's atoms, and its marks are the means around their 10% and 90% points. Its count includes its share of the bonds, so a formally empty shell has one too.", "Energies are from the valence-band top, and states are counted down to −12 eV, or −17 for Cs 5p and Br 4p. A shell may have gaps between its marks, so its centre is a mean and needn't be a level. Weight in a distant band can pull a mark far out, and the centre too.", "The shares of the highest filled and the lowest empty state are means over any states that are degenerate with them. Those within 0.3 eV can differ, since a flatter band nearby can outweigh that state.", "The rest of the states lies in shells that aren't named, such as most elements' outer s, or in no orbital, as between the atoms. Most metals' empty p shells aren't projected on, so their neighbours' counts and shares take in part of that weight.", "The empty d shell of Cs isn't projected on, so the other atoms' shares take in part of that weight.", "These states are calculated without spin–orbit coupling, which would split Br 4p and Cs 5p.", "The remaining notes are on the crystal's structure and ground state.", "In our tests on compounds of Rh, Ir, Pd, Pt or Au with oxygen or a halogen, the gap in r²SCAN+rVV10 was typically 30 to 50% narrower than HSE06's, which may itself be too wide."], "structure": {"cell": {"a": 7.434, "c": 6.305}, "sites": [["Cs", "2d", "1/3", "2/3", 0.2502], ["Li", "1a", 0, 0, 0], ["Rh", "1b", 0, 0, 0.5], ["Br", "6i", 0.1592, 0.8408, 0.7291]], "relaxed_in": "r²SCAN+rVV10", "starting_structure": "a calculated one, made by putting other elements into a structure from the Materials Project or the Crystallography Open Database and relaxing it with the learned potential PET-OMat"}, "values": {"filled_shells": {"Cs 5p": {"electrons_per_atom": 6.0, "centre_eV": -7.07, "lower_mark_eV": -7.1, "upper_mark_eV": -6.9}, "Rh 4d": {"electrons_per_atom": 7.8, "centre_eV": -1.9, "lower_mark_eV": -3.7, "upper_mark_eV": -0.1}, "Br 4p": {"electrons_per_atom": 5.5, "centre_eV": -1.97, "lower_mark_eV": -3.7, "upper_mark_eV": -0.6}}, "shares_within_0.3_eV_of_the_valence_band_top_percent": {"Rh 4d": 55, "Br 4p": 43, "the rest": 2}, "shares_within_0.3_eV_of_the_conduction_band_bottom_percent": {"Rh 4d": 49, "Br 4p": 43, "the rest": 7}, "shares_of_the_highest_filled_state_percent": {"Rh 4d": 54, "Br 4p": 45, "the rest": 1}, "shares_of_the_lowest_empty_state_percent": {"Rh 4d": 50, "Br 4p": 41, "the rest": 9}}, "ground_state": {"method": "r²SCAN+rVV10", "program": "our DFT code", "energy_above_hull_meV_per_atom": 0, "magnetic_order": "none"}, "notes_on_the_results": {"notes": ["The highest energy at which Cs 5p holds most of the states is −6.96 eV, and the next band begins 2.50 eV above that."]}, "run_times": {"this_property": ["Our DFT code, r²SCAN+rVV10 single point with density of states (10 atoms, 4×4×4 k-mesh, 9×9×9 k-mesh for the density of states): 31 s on 16 vCPUs (Intel Xeon)."]}}